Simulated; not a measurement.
{"formula": "ScNi2B4", "space_group": "Immm", "property": "electric field gradients and quadrupole couplings", "method": {"name": "r²SCAN", "program": "our DFT code", "known_error": "In our tests on 74 crystals, none a known magnet or with a U, 83 quadrupole couplings lay typically 10% from the measured ones, but small ones can be far off, and in four salts with nearly degenerate d orbitals Fe's Mössbauer splittings were mostly 1.6 to 3 times too large."}, "notes": ["The gradients are for atoms at rest. Vzz is the tensor's principal value of largest size. A coupling is the size of eQVzz/h, for the isotope's tabulated quadrupole moment Q (Stone, IAEA, INDC(NDS)-0833, 2021). A site's number counts its element's sites in the structure's order.", "The gradient at Ni is less sure than the known error says. In our repeats of gradients over 0.3 × 10²¹ V/m² that passed our other checks, our DFT code's and VASP's sizes differed by over a quarter at 17 of 48 sites of Ni and 12 of 44 of Ir, against 4% of all others.", "The gradients are those of the magnetic state, whose order, uneven filling of the orbitals or slight distortion can give a site a gradient or an asymmetry that the structure's symmetry forbids. Where it makes a site's atoms differ, the largest is given. An NQR line leaves out the hyperfine field of that order, which would split it."], "caution": "Some of these results are doubtful; see the notes after them.", "structure": {"cell": {"a": 3.031, "b": 3.252, "c": 12.468}, "sites": [["Sc", "2a", 0, 0, 0], ["Ni", "4j", 0.5, 0, 0.1905], ["B", "4i", 0, 0, 0.4244], ["B", "4j", 0.5, 0, 0.3528]], "relaxed_in": "r²SCAN", "starting_structure": "a calculated one from the Alexandria database"}, "values": {"sites": {"Sc": {"Vzz_1e21_V_per_m2": 1.43, "asymmetry": 0.14, "isotope": "45Sc", "quadrupole_coupling_size_MHz": 7.63, "highest_NQR_line_MHz": 1.63}, "Ni": {"Vzz_1e21_V_per_m2": 2.42, "asymmetry": 0.03, "isotope": "61Ni", "quadrupole_coupling_size_MHz": 9.46, "highest_NQR_line_MHz": 4.73}, "B1": {"Vzz_1e21_V_per_m2": -0.76, "asymmetry": 0.18, "Vzz_axis": "along a", "isotope": "11B", "quadrupole_coupling_size_MHz": 0.749, "highest_NQR_line_MHz": 0.376}, "B2": {"Vzz_1e21_V_per_m2": 1.09, "asymmetry": 0.08, "Vzz_axis": "along b", "isotope": "11B", "quadrupole_coupling_size_MHz": 1.07, "highest_NQR_line_MHz": 0.534}}}, "ground_state": {"method": "r²SCAN", "program": "our DFT code", "energy_above_hull_meV_per_atom": 95, "magnetic_order": "ferromagnetic", "kind_of_order_is_decided_in_this_method": false}, "notes_on_the_results": {"notes": ["By Löwdin's projections, B1's p orbital along the axis of Vzz holds 0.91 electrons, and the two across it 0.90 each on average; B2's p orbital along the axis of Vzz holds 0.85 electrons, and the two across it 0.93 each on average. These counts move charge from anions to cations, so they compare only between sites with like neighbours, and to about 0.03 electron. In our tests an imbalance of under 0.2 electron followed the gradient poorly.", "At Sc and Ni, a coarser mesh of k-points may change the gradient by up to a quarter, or by 0.04 × 10²¹ V/m² where it is small.", "The remaining notes are on the crystal's structure and ground state.", "DFT often gives a metal weak moments that the real one lacks, so this one's may not be real."]}, "run_times": {"this_property": ["Our DFT code, r²SCAN single point with electric field gradients, 2 runs (7 atoms, spin-polarised): 54 s (3,087 k-points) and 86 s (6,561 k-points) on 16 vCPUs.", "Our DFT code, r²SCAN single point (7 atoms, 1,600 k-points, spin-polarised): 22 s on 16 vCPUs (AMD EPYC).", "Together these used 43 vCPU-minutes."]}}